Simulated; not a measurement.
{"formula": "CuTiF6", "space_group": "P-1", "property": "phonon spectrum", "method": {"name": "harmonic phonons by finite displacements in r²SCAN", "program": "The DFT code for the forces and phonopy 4.13 for the interpolation, with our own scripts for the force constants and sums", "known_error": "In our tests of r²SCAN on magnetic insulators, mostly with a U, the highest optical frequency at Γ, without any longitudinal shift, was typically 1% from the measured one and at worst 35% (17 crystals), and the entropy, which lacks the spins' part, up to 22% too low (4)."}, "notes": ["The force constants are from frozen waves at 8 distinct wavevectors, on a superlattice that is at least 9 Å across.", "The LO–TO splitting is from Born charges and ε∞ found by perturbation theory with PBEsol+U, on the crystal as relaxed in PBEsol+U, with a U of 7 eV on Cu, so the longitudinal modes and the highest frequency are less sure than the rest.", "The optical frequencies at Γ are without the shift of the longitudinal modes.", "The sums over the modes are given whether or not the crystal survives to each temperature, and leave out anharmonicity, thermal expansion and the spins' part.", "An instability between the calculated wavevectors could be missed, as could a weak one to a uniform strain.", "The Debye temperature is that of a Debye spectrum with the same mean frequency, and can lie far from the usual one, which rests on the sound waves.", "The dispersion's lines are in the reciprocal axes of the conventional cell, and run from Γ up to the wave that doubles the primitive cell. A point with * is interpolated, which is least sure for the lowest branches, and can make a real mode imaginary. At ζ = 0 the longitudinal modes have their shift for that direction. On a superlattice under 10 Å across, a low mode with * can be off by half or more, as one was in our test of HfVGe. Here the interpolation may well make the lowest modes too soft.", "A negative frequency is an imaginary one.", "Wavevectors q are in the reciprocal axes of the conventional cell.", "The remaining notes are on the crystal's structure and ground state.", "r²SCAN can choose the wrong magnetic order, or give one to a crystal that really has none."], "caution": "Some of these results are doubtful; see the notes after them.", "structure": {"cell": {"a": 4.99, "b": 5.098, "c": 5.292, "alpha": 62.46, "beta": 89.75, "gamma": 61.79}, "sites": [["Cu", "1a", 0, 0, 0], ["Ti", "1f", 0.5, 0, 0.5], ["F", "2i", 0.1445, 0.1122, 0.2495], ["F", "2i", 0.2476, 0.1194, 0.7429], ["F", "2i", 0.3985, 0.4529, 0.2724]], "relaxed_in": "r²SCAN", "starting_structure": "a calculated one from the Materials Project"}, "values": {"has_imaginary_modes": false, "highest_frequency_cm-1": 746, "optical_frequencies_at_gamma_cm-1": [98, 117, 130, 160, 172, 189, 189, 220, 232, 285, 287, 288, 298, 374, 385, 390, 495, 515, 518, 593, 649], "highest_longitudinal_frequency_at_gamma_cm-1": 746, "frequencies_at_zone_boundary_cm-1": {"q = (0, 0, 1/2)": [42, 90, 95, 116, 138, 145, 164, 166, 190, 213, 227, 239, 272, 282, 288, 325, 334, 343, 409, 510, 515, 553, 647, 717], "q = (1/2, 0, 0)": [42, 88, 95, 117, 135, 142, 155, 173, 184, 190, 227, 260, 272, 274, 290, 320, 335, 363, 416, 508, 523, 557, 645, 686], "q = (0, 1/2, 0)": [50, 51, 107, 109, 115, 140, 163, 164, 179, 197, 230, 244, 256, 275, 285, 301, 374, 395, 411, 518, 525, 580, 633, 654], "q = (0, 1/2, 1/2)": [55, 83, 95, 114, 135, 148, 149, 164, 197, 201, 227, 247, 269, 285, 290, 317, 333, 348, 420, 509, 516, 558, 645, 698], "q = (1/2, 1/2, 0)": [70, 70, 96, 101, 132, 138, 154, 161, 181, 198, 213, 255, 268, 279, 294, 322, 338, 350, 414, 506, 512, 562, 647, 710], "q = (1/2, 0, 1/2)": [73, 83, 108, 124, 136, 140, 149, 172, 177, 187, 206, 240, 248, 274, 296, 301, 401, 424, 457, 523, 535, 580, 620, 620], "q = (1/2, 1/2, 1/2)": [74, 82, 106, 119, 129, 138, 154, 170, 180, 199, 207, 240, 242, 276, 295, 298, 406, 419, 461, 521, 538, 580, 619, 621]}, "dispersion_cm-1": {"(ζ, 0, 0)": {"ζ = 0": [0, 0, 0, 98, 117, 130, 165, 177, 189, 201, 232, 248, 285, 288, 298, 301, 374, 389, 391, 495, 515, 582, 649, 701], "ζ = 1/8*": [28, 33, 36, 100, 112, 138, 162, 178, 191, 199, 228, 250, 282, 288, 296, 303, 360, 387, 402, 498, 514, 580, 649, 699], "ζ = 1/4*": [48, 63, 68, 100, 116, 144, 159, 179, 191, 196, 223, 253, 275, 285, 299, 304, 344, 379, 413, 505, 512, 572, 648, 693], "ζ = 3/8*": [49, 82, 90, 107, 129, 143, 157, 176, 186, 194, 224, 257, 270, 279, 294, 315, 336, 368, 416, 508, 517, 563, 646, 688], "ζ = 1/2": [42, 88, 95, 117, 135, 142, 155, 173, 184, 190, 227, 260, 272, 274, 290, 320, 335, 363, 416, 508, 523, 557, 645, 686]}, "(0, ζ, 0)": {"ζ = 0": [0, 0, 0, 98, 117, 131, 170, 188, 189, 215, 226, 234, 285, 287, 288, 298, 374, 386, 399, 495, 515, 519, 649, 741], "ζ = 1/8*": [-20, 19, 44, 100, 116, 135, 169, 187, 189, 210, 226, 234, 280, 282, 288, 299, 374, 388, 402, 505, 515, 521, 647, 732], "ζ = 1/4*": [-12, 35, 81, 108, 115, 146, 162, 179, 187, 197, 226, 235, 273, 277, 283, 299, 374, 391, 407, 516, 518, 537, 642, 707], "ζ = 3/8*": [40, 46, 99, 114, 122, 138, 156, 171, 180, 197, 228, 240, 263, 277, 281, 300, 374, 394, 410, 518, 523, 565, 635, 674], "ζ = 1/2": [50, 51, 107, 109, 115, 140, 163, 164, 179, 197, 230, 244, 256, 275, 285, 301, 374, 395, 411, 518, 525, 580, 633, 654]}, "(0, 0, ζ)": {"ζ = 0": [0, 0, 0, 98, 117, 133, 172, 177, 189, 189, 222, 268, 285, 287, 288, 298, 374, 385, 390, 495, 518, 563, 649, 725], "ζ = 1/8*": [25, 30, 46, 102, 113, 134, 174, 177, 183, 198, 221, 267, 285, 286, 289, 296, 361, 382, 398, 498, 517, 562, 649, 724], "ζ = 1/4*": [44, 57, 85, 105, 112, 138, 173, 175, 184, 207, 218, 260, 280, 287, 288, 300, 345, 371, 406, 504, 515, 559, 648, 721], "ζ = 3/8*": [47, 79, 96, 116, 121, 145, 169, 169, 188, 214, 218, 249, 275, 283, 288, 314, 336, 355, 409, 510, 514, 555, 647, 718], "ζ = 1/2": [42, 90, 95, 116, 138, 145, 164, 166, 190, 213, 227, 239, 272, 282, 288, 325, 334, 343, 409, 510, 515, 553, 647, 717]}}, "density_of_states": {"bin_width_cm-1": 40, "percent_of_modes": [1, 5, 11, 11, 12, 8, 8, 11, 4, 4, 4, 1, 7, 3, 2, 3, 4, 2, 0]}, "mean_frequency_cm-1": 292, "mean_frequency_by_element_cm-1": {"Cu": 209, "Ti": 357, "F": 295}, "debye_temperature_of_the_mean_frequency_K": 561, "widest_gap_cm-1": 11, "branch_groups": [{"branches": 19, "range_cm-1": [0, 480], "kinetic_energy_percent": {"F": 74, "Cu": 15, "Ti": 11}}, {"branches": 5, "range_cm-1": [491, 746], "kinetic_energy_percent": {"F": 80, "Ti": 18}}], "zero_point_energy_meV_per_atom": 54.4, "vibrational_free_energy_meV_per_atom": {"50 K": 54, "100 K": 52, "200 K": 40, "298 K": 19, "600 K": -83, "1000 K": -275}, "vibrational_entropy_J_per_K_mol_atoms": {"50 K": 2.0, "100 K": 6.8, "200 K": 16.4, "298 K": 24.0, "600 K": 39.6, "1000 K": 52.0}, "isochoric_heat_capacity_J_per_K_mol_atoms": {"50 K": 4.1, "100 K": 10.2, "200 K": 17.3, "298 K": 20.6, "600 K": 23.6, "1000 K": 24.5}, "isochoric_specific_heat_at_298_K_J_per_g_K": 0.731, "mean_on_site_force_constant_N_per_m": {"Cu": 220, "Ti": 471, "F": 133}, "rms_displacement_along_one_axis_at_298_K_Å": null, "rms_displacement_along_one_axis_at_0_K_Å": null, "rms_displacement_by_axis_at_298_K_Å": null}, "ground_state": {"method": "r²SCAN", "program": "dft", "energy_above_hull_meV_per_atom": 0, "magnetic_order": "antiferromagnetic"}, "notes_on_the_results": {"notes": ["No mode is imaginary at the wavevectors that were calculated. Between them the interpolation dips to 22i cm⁻¹ in a few modes, which is probably its own error. Calculated directly at q = (0, 1/5, 0), where it gave 22i, the lowest mode is 30 cm⁻¹.", "The zone's boundary is listed only where a wave doubles the cell. The softest mode there has 83% of its kinetic energy on F and 17% on Ti. F moves furthest.", "The displacements are unsettled and may be far off, and the sums at 50 to 200 K are less sure than the rest, since they rest on the longest waves, which the interpolation makes too soft.", "The forces are those of its calculated antiferromagnetic order at 0 K.", "The remaining notes are on the crystal's structure and ground state.", "Learned potentials relaxed some other structures of this formula and put them higher, and DFT didn't calculate them, so one may still be lower.", "Without a U, the gap in r²SCAN of a compound with moments on an open d shell can be several times too narrow."]}, "run_times": {"this_property": ["r²SCAN single point, 137 runs (spin-polarised): from 16 s (16 atoms, 144 k-points) to 3.3 min (80 atoms, 30 k-points) on 16 vCPUs (AMD EPYC), summing to 2.1 h.", "PBEsol+U single point, 4 runs (16 atoms, spin-polarised): from 11 s (24 k-points, light settings) to 23 s (60 k-points) on 4 vCPUs (AMD EPYC), summing to 60 s.", "PBEsol+U single point (16 atoms, 196 k-points, spin-polarised): 20 s on 16 vCPUs (AMD EPYC).", "PBEsol+U search for the lowest filling of the orbitals, 2 runs (16 atoms, 18 k-points, spin-polarised, light settings): 8 to 33 s each on 4 vCPUs (AMD EPYC).", "PBEsol+U relaxation (16 atoms, 60 k-points, spin-polarised, 8 steps): 20 s on 16 vCPUs (AMD EPYC).", "PBEsol+U single point with band energies, 2 runs (16 atoms, 196 k-points, spin-polarised): 19 s (bands at 22 k-points) and 24 s (bands at 134 k-points) on 16 vCPUs (AMD EPYC).", "PBEsol+U DFPT permittivity and Born charges with their ground state (16 atoms, 60 k-points, further k-points of its own for the field's response, spin-polarised): 45 s on 16 vCPUs (AMD EPYC).", "phonopy, phonon spectrum and thermal properties from given force constants (8 atoms): 4 s on 4 vCPUs (AMD EPYC).", "phonopy, phonon density of states from given force constants (8 atoms): 2 s on 4 vCPUs (Intel Xeon).", "phonopy, phonon dispersion from given force constants (8 atoms): 1 s on 4 vCPUs (Intel Xeon).", "Together these used 34 vCPU-hours."]}}